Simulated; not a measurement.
{"formula": "Rb2Fe2Cl7", "space_group": "C2/m", "property": "relaxed structure and formation energy", "method": {"name": "r²SCAN+U+rVV10 (U = 2.5 eV on Fe)", "program": "dft", "known_error": "On oxides and halides with a U in our tests, it missed measured formation enthalpies by 0.03 eV per atom and volumes by 2% on average. Its competing phases and elements may have used any of our builds. Put on one zero, their energies agreed within 0.13 meV per atom in nine of ten, but about one magnetic run in fifty ended in another state."}, "notes": ["A learned potential took the relaxation's first steps, and DFT finished it. No distortion of lower symmetry was looked for, except any that an order of spins or orbitals brings, so the crystal may be unstable against one.", "The hull is built from a list of measured and predicted phases of these elements, in the same method. Most of those were relaxed by a learned potential and then loosely by DFT, which in a few left the potential's cell as it was.", "The energies of the metals with a U, and of O₂, F₂ and Cl₂, each have a shift that is fitted to measured formation enthalpies.", "A label such as Cl1 counts that element's sites, in the structure's order.", "The formation energy is relative to bcc Rb, Fe's fitted energy and Cl₂'s fitted energy.", "Its gap is called direct or indirect in the zone of the magnetic cell, which is twice as large as the crystal's primitive cell and folds its bands.", "In our tests on five chlorides and bromides, the gap in r²SCAN with a U was up to 1.5 eV too narrow.", "r²SCAN+U+rVV10 can choose the wrong magnetic order, or give one to a crystal that really has none."], "caution": "Some of these results are doubtful; see the notes after them.", "values": {"formation_energy_eV_per_atom": -1.482, "energy_above_hull_meV_per_atom": 104, "band_gap_eV": 0.97, "gap_is_direct": true, "least_direct_gap_eV": 0.97, "density_g_per_cm3": 2.5, "volume_Å3_per_atom": 32.11, "magnetic_order": "antiferromagnetic", "kind_of_order_is_decided_in_this_method": false, "net_moment_μB_per_formula_unit": 0.0, "dimensions_of_bonding": 3, "is_polar": false, "nearest_neighbours_Å": {"Fe–Cl": 2.22, "Rb–Cl": 3.21}, "neighbours": {"Rb": "6 Cl (2 at 3.21, 2 at 3.24 and 2 at 3.33 Å)", "Fe": "4 Cl (1 at 2.22, 2 at 2.23 and 1 at 2.40 Å) [FeCl₄ tetrahedron, angles 102 to 117°]", "Cl1": "2 Fe at 2.40 Å (180° apart)", "Cl2": "1 Fe at 2.22 Å and 2 Rb at 3.33 Å", "Cl3": "1 Fe at 2.23 Å and 2 Rb at 3.21 and 3.24 Å"}, "lowest_mixture_of_other_formulas": [{"formula": "Rb3Fe2Cl9", "space_group": "P-3m1", "share_of_atoms": 0.636, "formation_energy_eV_per_atom": -1.632, "structure_is_from": "our own calculations"}, {"formula": "RbFeCl3", "space_group": "C2/c", "share_of_atoms": 0.227, "formation_energy_eV_per_atom": -1.681, "structure_is_from": "the Materials Project"}, {"formula": "FeCl2", "space_group": "C2/m", "share_of_atoms": 0.136, "formation_energy_eV_per_atom": -1.217, "structure_is_from": "the Materials Project"}], "energy_above_that_mixture_meV_per_atom": 104}, "structure": {"cell": {"a": 9.656, "b": 11.035, "c": 6.69, "beta": 97.76}, "sites": [["Rb", "4g", 0, 0.253, 0], ["Fe", "4i", 0.2455, 0, 0.4713], ["Cl", "2c", 0, 0, 0.5], ["Cl", "4i", 0.342, 0, 0.7926], ["Cl", "8j", 0.2782, 0.1644, 0.2894]], "relaxed_in": "r²SCAN+U+rVV10 (U = 2.5 eV on Fe)", "before_relaxation": {"source": "a calculated one from the Alexandria database", "space_group": "C2/m", "cell": {"a": 10.042, "b": 12.945, "c": 6.573, "beta": 99.42}, "sites": [["Rb", "4g", 0, 0.301, 0], ["Fe", "4i", 0.2158, 0, 0.4209], ["Cl", "2c", 0, 0, 0.5], ["Cl", "4i", 0.3595, 0, 0.7175], ["Cl", "8j", 0.236, 0.1438, 0.2394]]}}, "notes_on_the_results": {"notes": ["The crystal's relaxation moved far from the starting structure.", "Through its 4 Cl, Fe shares a corner with 1 Fe (Fe–Cl–Fe 180°). That count leaves out Rb.", "Another structure of this formula, one from Alexandria in space group C2/m too, is level with the crystal, and has nearly the same volume.", "The magnetic order is undecided, since the lowest states are too close to rank with confidence.", "Occupations of the d shells' natural orbitals, out of 1 for each spin, with U = 2.5 eV on Fe: Fe, majority 1.00 × 4, 0.99 and minority 0.63, 0.17, 0.16, 0.07, 0.06."]}, "run_times": {"relaxation_and_ground_state": ["The learned potential PET-OMat, first guess at the structure, which DFT may not use (11 atoms): 8 s on 4 vCPUs (Intel Xeon).", "r²SCAN+U+rVV10 single point, 2 runs (11 atoms, spin-polarised): 77 s (24 k-points) and 90 s (30 k-points) on 4 vCPUs (Intel Xeon).", "r²SCAN+U+rVV10 single point, 2 runs (spin-polarised, light settings): 57 s (22 atoms, 40 k-points) and 2.1 min (11 atoms, 75 k-points) on 16 vCPUs.", "r²SCAN+U+rVV10 search for the lowest filling of the orbitals (11 atoms, 8 k-points, spin-polarised, light settings): 5.5 min on 4 vCPUs (Intel Xeon).", "r²SCAN+U+rVV10 single point, 2 runs (11 atoms): 15 s (54 k-points, light settings) and 23 s (24 k-points, spin-polarised) on 4 vCPUs (Intel Xeon).", "r²SCAN+U+rVV10 single point, 23 runs (spin-polarised): from 5 s (11 atoms, 54 k-points, light settings) to 64 s (22 atoms, 64 k-points) on 16 vCPUs, summing to 8.3 min.", "r²SCAN+U+rVV10 relaxation, 2 runs (11 atoms, spin-polarised): 12 s (54 k-points, 2 steps) and 59 s (24 k-points, 11 steps) on 16 vCPUs (Intel Xeon).", "r²SCAN+U+rVV10 single point with band energies, 2 runs (22 atoms, 64 k-points, spin-polarised): 75 s (bands at 76 k-points) and 85 s (bands at 37 k-points) on 16 vCPUs (Intel Xeon).", "Together these used 4.7 vCPU-hours."]}}